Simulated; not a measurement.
{"formula": "ZnTa2O6", "space_group": "Imm2", "property": "refractive index and optical absorption", "method": {"name": "r²SCAN by independent particles, moved to HSE06's gap, without excitons, local fields, phonons or spin–orbit coupling", "program": "dft", "known_error": "In our tests on 54 crystals with direct gaps over 1.2 eV, it missed the refractive index measured below the gap by 3% on average, while Abbe numbers were about a quarter too high, and absorption near the edge was often only half the measured."}, "notes": ["The onsets share the error of HSE06's gap. In our tests on 35 oxides of early transition metals to which it gave over 4 eV, HSE06's gap was always wider than the measured one, mostly an edge of absorption, by 1.0 eV on average.", "The remaining notes are on the crystal's structure and ground state.", "In a wide-gap oxide of Ti, V, Nb, Ta, Mo or W, the gap in r²SCAN is typically 0 to 15% below the measured edge of absorption, by our tests."], "values": {"refractive_index_at_long_wavelengths": 2.15, "electronic_permittivity": 4.61, "refractive_index_at_589_nm": 2.21, "refractive_index_at_589_nm_by_polarisation": {"along a": 2.25, "along b": 2.23, "along c": 2.14}, "birefringence_at_long_wavelengths": 0.098, "birefringence_at_589_nm": 0.112, "abbe_number": 27, "onset_of_direct_absorption_at_1_per_μm_eV": 4.83, "onset_above_band_gap_eV": 0.36, "onset_of_direct_absorption_at_10_per_μm_eV": 5.08, "direct_absorption_at_589_nm_per_μm": 0, "efficiency_of_an_ideal_solar_cell_0.5_μm_thick_by_direct_absorption_percent": 0.0}, "structure": {"cell": {"a": 5.625, "b": 7.483, "c": 5.152}, "sites": [["Zn", "2a", 0, 0, 0], ["Ta", "4d", 0, 0.2562, 0.4681], ["O", "2a", 0, 0, 0.6196], ["O", "2b", 0, 0.5, 0.352], ["O", "8e", 0.2277, 0.1842, 0.1815]], "relaxed_in": "r²SCAN", "starting_structure": "a calculated one from the Materials Project"}, "ground_state": {"method": "r²SCAN", "program": "dft", "energy_above_hull_meV_per_atom": 47, "magnetic_order": "none"}, "notes_on_the_results": {"notes": ["Every transition is moved up by 1.07 eV, which makes the least direct gap 4.53 eV, as in HSE06. The band gap in HSE06 is 4.47 eV, and without phonons nothing is absorbed between the two.", "The transition across r²SCAN's least direct gap, at Γ, is weak: its Kane energy 2|p|²/m is 0.13 eV, as a mean over polarisations (0.40 along a, 0.00 along b and 0.00 along c). The first transition at that point whose mean Kane energy is 1 eV or more lies 0.64 eV higher.", "Some polarisation reaches 1 per μm at 4.69 eV, and at 4.88 eV all of them do, a spread of 0.20 eV. By axis, it is first reached at 4.69 eV along a, 4.88 eV along b and 4.83 eV along c.", "Up to 12 eV, the mean ε₂, smoothed by 0.1 eV, has a peak of 7.3 at 7.0 eV.", "Spin–orbit coupling, which is left out, narrows the band gap by 0.06 eV, but hardly changes the least direct one.", "The remaining notes are on the crystal's structure and ground state.", "The crystal's relaxation began in space group Pmn2_1 with 18 atoms in the primitive cell, and ended within 0.03 Å of the higher symmetry of space group Imm2.", "The crystal lies 47 meV per atom above another structure of this formula, a measured one (COD 2002311) in space group Pbcn."]}, "run_times": {"this_property": ["HSE06 single point with band energies (9 atoms, 48 k-points, bands at 5 k-points): 12 s on 16 vCPUs (AMD EPYC).", "r²SCAN single point with independent-particle optics (9 atoms, 144 k-points, 72-point k-mesh for the optics, 73 bands, k·p interpolation between the k-points): 37 s on 4 vCPUs (AMD EPYC).", "r²SCAN single point with independent-particle optics (9 atoms, 144 k-points, 1 k-point for the optics, 25 empty bands): 15 s on 4 vCPUs (AMD EPYC).", "Together these used 6.7 vCPU-minutes."]}}